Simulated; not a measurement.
{"formula": "Ga3AlO6", "space_group": "R-3", "property": "point defect", "of": {"defect": "O vacancy", "site": ["O", "18f", 0.0109, 0.6955, 0.1246]}, "method": {"name": "DD-RSH-CAM supercell at one k-point, with the atoms relaxed from where r²SCAN left them after a search in PBEsol, and corrected for its size, with r²SCAN's changes of energy in a larger supercell of 220 atoms", "program": "VASP 6.6.1, with our DFT code for the band gap and the permittivities, and pydefect 0.10.1 for the correction", "known_error": "Seven anion vacancies' levels were 0.2 eV from measured ones on average; those tests had no larger supercell and no relaxation in the hybrid."}, "notes": ["An element's sites are numbered in the order in which the structure lists them.", "In our tests on nine oxides of Zn, Cd or main-group metals, DD-RSH-CAM's gap was always wider than the measured one, by 0.7 eV on average. So this gap may be too wide, and levels may lie nearer one edge or both than is given.", "The remaining notes are on the crystal's structure and ground state.", "The gap in r²SCAN is typically 20 to 30% too narrow, by our tests."], "caution": "Some of these results are doubtful; see the notes after them.", "structure": {"cell": {"a": 4.929, "c": 26.675}, "sites": [["Ga", "6c", 0, 0, 0.0737], ["Ga", "6c", 0, 0, 0.1784], ["Ga", "6c", 0, 0, 0.3213], ["Al", "6c", 0, 0, 0.4258], ["O", "18f", 0.001, 0.2994, 0.3759], ["O", "18f", 0.0109, 0.6955, 0.1246]], "relaxed_in": "r²SCAN", "starting_structure": "an ordered model of a disordered alloy, made by putting other elements into a structure from the Materials Project or the Crystallography Open Database and relaxing it with the learned potential PET-OMat"}, "values": {"host_band_gap_eV": 6.76, "stable_charges": [2, 0], "further_charges_may_be_stable": true, "transition_levels": [{"charges": "+2/0", "above_valence_band_eV": 4.45, "below_conduction_band_eV": 2.31}]}, "ground_state": {"method": "r²SCAN", "program": "our DFT code", "energy_above_hull_meV_per_atom": 21, "magnetic_order": "none"}, "notes_on_the_results": {"notes": ["Charges from +2 to 0 were calculated, in a supercell of 80 atoms whose images lie 9.9 Å apart. There, at one mean-value k-point, away from Γ, VASP relaxed 16 defect structures with PBEsol, and then, with r²SCAN, the best at each charge that the defect held. A relaxation stops, often at its first step in the second functional, once it is predicted to gain under 4 meV more in the first or 8 meV in the second, and that gain is counted. One that runs out of steps may have up to 50 meV left. The size correction (after Kumagai and Oba) uses a static permittivity of 11.5 to 16.3 by axis. Each of two sites of O had its own search through the charges. The numbers here are for the site O2, on which the defect costs least in r²SCAN, to within 0.1 eV, in mid-gap.", "VASP then relaxed the perfect cell and three of the defect's structures in DD-RSH-CAM, on the same lattice. The perfect cell's atoms moved by up to 0.01 Å, which gained 0.02 eV, and the defect's structures were given the same moves beforehand. The valence-band top is the perfect cell's highest level, moved by r²SCAN's step from its k-point to the true top. The gap of 6.76 eV is DD-RSH-CAM's by our DFT code on r²SCAN's structure, plus the 0.03 eV by which relaxing widened it at the cell's k-point. DD-RSH-CAM's share of exact exchange falls from 100% at short range to 27% at long range, which is the inverse of the crystal's electronic permittivity, and is half way between at 0.3 Å.", "With r²SCAN, VASP also relaxed the states that are stable or nearly so in a larger supercell, of 220 atoms whose images lie 13.0 Å apart, and corrected them likewise. That changed their energies by +0.04 eV at +2, −0.02 eV at +1 and −0.03 eV at 0. DD-RSH-CAM wasn't run in that cell, and its energies at those charges are given the same changes.", "As the Fermi level rises through the gap, the defect's charge goes from +2 to 0. (+2/0) lies 4.45 eV above the valence-band top and 2.31 eV below the conduction-band bottom. It takes more than one electron at once, but there the charge +1 lies 0.04 eV higher, so near that a negative U isn't shown. No negative state was found to be stable in the gap.", "Counting from the valence-band top, the study from r²SCAN's energies, in HSE06's gap of 5.3 eV, has (+2/0) at 3.32 eV. That puts (+2/0) 1.96 eV below HSE06's conduction-band bottom.", "At a charge of +2, its nearest Al (at first 1.88 Å away) moves about 0.35 Å outwards, and its 3 nearest Ga (at first 1.92 to 2.10 Å away) move about 0.25 Å outwards. At a charge of 0, its nearest Al (at first 1.88 Å away) moves about 0.15 Å outwards, and its 3 nearest Ga (at first 1.92 to 2.10 Å away) move by up to 0.1 Å outwards and 0.5 Å inwards.", "The defect's own relaxation in DD-RSH-CAM gained 0.03 eV at +2, 0.04 eV at +1 and 0.03 eV at 0.", "The following capture's numbers are only for information, and aren't settled, since one of its two states isn't counted as stable. At a charge of 0 the defect can capture a hole from the valence-band top, which frees 4.41 eV. The atoms then move, by 4.8 amu^½ Å in mass-weighted distance, and give 1.76 eV to phonons, so the emission peaks at 2.65 eV. Of that relaxation, 0.43 eV is the correction for the cell's size, mostly for the ions' polarisation beyond it. The motion and its forces are only those within the cell. By the forces that set off that motion, the phonons' mean energy is 50 meV, and so the Huang–Rhys factor is 35. That makes the band 0.70 eV wide at half its height in the cold, and 0.81 eV at 300 K. The two states' parabolas cross 1.00 eV up, which is the classical barrier to capture without light. Any error in DD-RSH-CAM's gap passes into these energies. This capture is at the level (+1/0), 4.41 eV above the valence-band top and 2.35 eV below the conduction-band bottom. That isn't among the levels above, since the state at a charge of +1 misses being stable by 0.04 eV where it comes nearest. In that state, with one unpaired electron, its nearest Al (at first 1.88 Å away) moves about 0.25 Å outwards, and its 3 nearest Ga (at first 1.92 to 2.10 Å away) move about 0.1 Å outwards.", "No run was made at a negative charge, since the search stops where PBEsol shows no level of the defect's own for more electrons, so such a state isn't ruled out.", "The levels on the other site are only for information, and are from r²SCAN's energies in the first supercell, counted from HSE06's valence-band top. On O1 it costs 0.15 eV more in mid-gap, and has (+2/0) at 3.09 eV. Another site is within 0.1 eV of the cheapest somewhere in the gap, and its donor and deepest levels may differ from the reported site's by over 0.25 eV, so the real crystal may have both sites' levels."]}, "run_times": {"this_property": ["Our DFT code, r²SCAN DFPT permittivity and Born charges with their ground state (20 atoms, 50 k-points, further k-points of its own for the field's response): 14 s on 16 vCPUs (AMD EPYC).", "Our DFT code, RPA@r²SCAN dielectric matrix at one q-point with its ground state (20 atoms, 4 k-points, 780 empty bands, 150 eV screening cutoff): 12 s on 16 vCPUs (AMD EPYC).", "Our DFT code, DD-RSH-CAM single point (20 atoms, 32 k-points): 28 s on 16 vCPUs (AMD EPYC).", "Our DFT code, DD-RSH-CAM's screened stand-in single point with band energies (20 atoms, 32 k-points, bands at 2 k-points): 45 s on 16 vCPUs (AMD EPYC).", "Our DFT code, r²SCAN single point (20 atoms, 50 k-points): 4 s on 4 vCPUs (AMD EPYC).", "Our DFT code, HSE06 single point with band energies (20 atoms, 32 k-points, bands at 2 k-points): 32 s on 16 vCPUs (AMD EPYC).", "Our DFT code, r²SCAN single point with band energies (20 atoms, 108 k-points, bands at 4 k-points): 10 s on 4 vCPUs (AMD EPYC).", "Our DFT code, r²SCAN DFPT Γ-point phonons, permittivity and Born charges with their ground state (20 atoms, 50 k-points, further k-points of its own for the field's response): 22 s on 16 vCPUs (AMD EPYC).", "pydefect, finite-size charge corrections, 24 runs: 2 to 4 s each on 4 vCPUs, summing to 69 s.", "Its runs, timed or not, include those on the perfect crystal, and the semilocal search for the defect's structures."]}}